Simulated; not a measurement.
{"formula": "Ba6Si2Sb", "space_group": "Immm", "property": "Mössbauer parameters", "of": {"nucleus": "121Sb"}, "method": {"name": "r²SCAN", "program": "dft", "known_error": "These runs use the DFT code's usual PAW data, as the ground state did."}, "notes": ["The parameters are for atoms at rest. Velocities are for the γ ray of 37.13 keV. The coupling is eQVzz, for the ground level's tabulated quadrupole moment Q of −543 mb (Stone, IAEA, INDC(NDS)-0833, 2021). A site's number counts its element's sites in the structure's order.", "The hyperfine field rests on the calculated magnetic order, leaves out its orbital and dipolar parts, and isn't given as a value. At Sb in Pd₂MnSb it was 15% too large (Phys. Rev. C 13, OSTI 7362589).", "Spin–orbit coupling is left out, which can move the gradients at and beside Sb. In our tests it moved some heavy elements' by next to nothing, and Bi's in Bi₂Se₃ by over half.", "The gradients are those of the magnetic state, whose order, uneven filling of the orbitals or slight distortion can give a site a gradient or an asymmetry that the structure's symmetry forbids."], "caution": "The crystal's structure or ground state is in some doubt; see the notes after the results.", "values": {"sites": {"Sb1": {"isomer_shift_mm_per_s": 0.76, "quadrupole_coupling_mm_per_s": -3.77, "Vzz_1e21_V_per_m2": 8.6, "asymmetry": 0.37, "Vzz_axis": "along b", "contact_hyperfine_field_T": null}, "Sb2": {"isomer_shift_mm_per_s": 0.95, "quadrupole_coupling_mm_per_s": 5.35, "Vzz_1e21_V_per_m2": -12.2, "asymmetry": 0.32, "Vzz_axis": "along b", "contact_hyperfine_field_T": null}}, "mean_isomer_shift_mm_per_s": 0.85}, "structure": {"cell": {"a": 10.869, "b": 11.484, "c": 11.855}, "sites": [["Ba", "8l", 0, 0.2903, 0.2244], ["Ba", "8m", 0.2021, 0, 0.1788], ["Ba", "8n", 0.2829, 0.3169, 0], ["Si", "4g", 0, 0.1093, 0], ["Si", "4i", 0, 0, 0.3965], ["Sb", "2b", 0, 0.5, 0.5], ["Sb", "2d", 0.5, 0, 0.5]], "relaxed_in": "r²SCAN", "starting_structure": "a calculated one from the Alexandria database"}, "ground_state": {"method": "r²SCAN", "program": "dft", "energy_above_hull_meV_per_atom": 59, "magnetic_order": "ferromagnetic", "kind_of_order_is_decided_in_this_method": false}, "notes_on_the_results": {"notes": ["At Sb1 the calculation gives a contact hyperfine field of +0.4 T, counted as positive along the crystal's net spin moment.", "At Sb2 the calculation gives a contact hyperfine field of −1.4 T, counted as positive along the crystal's net spin moment.", "By Löwdin's projections in the DFT code, Sb1's valence shell holds 1.64 s and 4.05 p electrons, of which the p orbital along the axis of Vzz holds 1.32 electrons, and the two across it 1.36 each on average; Sb2's valence shell holds 1.56 s and 3.95 p electrons, of which the p orbital along the axis of Vzz holds 1.35 electrons, and the two across it 1.30 each on average. These counts move charge from anions to cations, so they compare only between sites with like neighbours, and to about 0.03 electron. In our tests an imbalance of under 0.2 electron followed the gradient poorly. In a few test crystals an s electron was worth about −19 mm/s of shift, and a p electron +1.", "The isomer shift is against InSb, from the density at the nucleus by a straight line that is fitted to the measured shifts of 16 sites. How well it ranks similar crystals hasn't been tested.", "The remaining notes are on the crystal's structure and ground state.", "The magnetic order is undecided, since a rougher run with opposed spins, which are slight within the atomic spheres, ended near or below parallel spins and wasn't followed up. DFT often gives a metal weak moments that the real one lacks, so this one's may not be real.", "In its magnetic order, a distortion shifts atoms by up to 0.03 Å, which is averaged out in the structure that is given."]}, "run_times": {"this_property": ["r²SCAN single point with electric field gradients (18 atoms, 256 k-points, spin-polarised): 6.5 min on 16 vCPUs (Intel Xeon).", "r²SCAN single point with electric field gradients on a coarser k-mesh as a check (18 atoms, 5×5×5 k-mesh, spin-polarised): 2.9 min on 16 vCPUs (Intel Xeon).", "r²SCAN single point, 2 runs (18 atoms, 5×5×5 k-mesh, spin-polarised): 1.7 to 3.0 min each on 16 vCPUs (AMD EPYC).", "Together these used 3.7 vCPU-hours."]}}